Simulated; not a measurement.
{"fragment": "CH3C(O)CHC(CH2)O", "formula": "C5H6O2", "covered_by": "OH*, 4 in the cell, or 2.5 a nm²", "face": "IrSi(011)", "about": "Part of a network of reactions for the thermal atomic layer deposition of IrSi on itself. The slab was cut from the crystal at rev-vdW-DF2's lattice (a = 5.556, b = 3.295, c = 6.265 Å), and is 7.4 Å thick, with its lowest 50% of atoms held and Si outermost. In rev-vdW-DF2 it had the lowest surface energy, by only 1 to 3%, of 38 endings of 9 low-index faces that aren't polar, each in its smallest cell, at chemical potentials midway between those of the film's equilibria with its two neighbouring solids. In rev-vdW-DF2's tests of this slab with Cl, CO and an adatom, a finer k-mesh than the energies' moved an energy of adsorption by up to 0.03 eV (1.6%), and more held layers by 0.07 eV (4.1%), where the percentages are of those energies' mean size.", "method": "Plane-wave PAW DFT in our DFT code. rev-vdW-DF2 made the structures and vibrations, from starts that learned potentials proposed, and r²SCAN+rVV10, optB88-vdW and RPBE are single points on those structures. optB88-vdW is close kin to rev-vdW-DF2, so their agreement shows little. RPBE has no dispersion, so it binds large fragments too weakly, to the slab and to each other. A star marks what is adsorbed. Energies are electronic, with no zero-point energy unless they say so. PET-MAD ran with D3 dispersion. The slab is Ir48Si48, with its lowest 48 atoms held, in a cell of 1.57 nm² by 25 Å, with a dipole correction. Its k-mesh is 2×2 shifted for structures and 2×2 shifted for energies, which are extrapolated from a Gaussian smearing of 0.2 eV. Each energy had a search for lower electronic states. rev-vdW-DF2's also tested for a magnet, and the other methods have spin only where it found one. In a bond or a structure the slab's atoms are marked (s) and the layer's (l), and z is from the slab's highest atom under the layer alone. Atoms count as bonded within 1.22 times the sum of their covalent radii plus 0.1 Å, and hollows of different stacking aren't told apart. Wavenumbers are with the slab held still, so by the reduced mass the stretch of a bond to one of its atoms is too low, by up to about half where that atom is much the lighter. The layer is held still too, so the stretch of a heavy atom's bond to one of its light atoms can be several times too low. The layer's copies are spectators, and whatever the equation names is added to them. Every structure has that same count, which stay whole on the slab but are arranged anew, and its energy is taken against the layer alone, as its own search arranged it, which needn't be the lowest way. What is added can squeeze the spectators into the rest of a small cell, which can cost more than on a wide face at this coverage. Only a metal atom that is added, bare or in a complex, may bond to spectators, and not if one of its ligands is their like. Any other bond to one counts as another species, and so as another step. Whether such a layer would form, or last at a process's temperature, isn't tested here.", "the_layer_alone_in_rev-vdW-DF2": {"copies_by_their_bonds": {"O to 1 Si": 4}}, "known_errors": ["Against 9 binding energies of H, O and small molecules on Ru, Rh and Ir, derived from measurements, the mean absolute error was 0.33 eV (29% of the mean size) in rev-vdW-DF2, 0.49 (43%) in r²SCAN+rVV10, 0.33 (29%) in optB88-vdW and 0.29 (25%) in RPBE. In rev-vdW-DF2, all of them were too strong. RPBE's error is mostly that of NH₃ and two alkanes, which it binds too weakly or not at all. In rev-vdW-DF2, 7 differences between them of over 0.2 eV (0.61 on average) were 25% off, and 100% had the right sign. So rev-vdW-DF2 missed our pass mark (0.2 eV and 25%, with differences under 50% off and 85% right in sign). Trends between faces are barely tested. No measured case had a halogen, a precursor or a large ligand, or was on Mo or a compound.", "That check is of clean faces. Among spectators only two values were checked, water's binding among O on Ru and CO's barrier to burning among O on Rh (with 0.44 of a layer, against the measured 0.5), and the mean absolute error was 0.18 eV (20% of the mean size) in rev-vdW-DF2, 0.33 (37%) in r²SCAN+rVV10, 0.18 (21%) in optB88-vdW and 0.27 (30%) in RPBE. These are too few for a pass.", "A lower arrangement may exist. A fragment that is no step's reactant has seldom had such a start.", "Of 161 random states and tops on covered faces, a search twice as long from another seed found one lower by over 0.1 eV for 29 (18%), by 1.12 eV at most, and only a higher one for 25. It found one for 1 of the 2 that had none.", "In 14 random cases with no spin in the narrower cells, VASP's r²SCAN+rVV10 gave the saddles' heights over their two ends within 0.008 eV of this program's on average (1.0% of their mean size), and 0.04 eV at worst."], "search": "The learned potential PET-MAD relaxed 64 starts, and then 32 changes to the lowest. Some were set aside, as it bonded to a spectator (2 starts); a spectator broke up (1 start); it broke up (1 start). Another learned potential relaxed the lowest again. DFT relaxed 5 of the proposed structures.", "reaction": "5 CH4(g) + 2 H2O(g) → CH3C(O)CHC(CH2)O* + 9 H2(g)", "its_energy_eV": {"covered": {"rev-vdW-DF2": 3.54, "r²SCAN+rVV10": 3.87, "optB88-vdW": 3.51, "RPBE": 5.99, "range": "2.48 eV, 59% of their mean size (0.36 eV without RPBE)", "signs": "agree"}, "clean": {"rev-vdW-DF2": 3.51, "r²SCAN+rVV10": 3.74, "optB88-vdW": 3.55, "RPBE": 5.97}}, "rise_from_the_clean_face_eV": {"rev-vdW-DF2": 0.03, "r²SCAN+rVV10": 0.13, "optB88-vdW": -0.03, "RPBE": 0.02, "range": "0.16 eV, of values near zero (0.16 eV without RPBE)", "signs": "too near zero to tell"}, "in_rev-vdW-DF2": {"bonded": "C to 1 Si; C to 1 Ir (×3); O to 1 Si (×2)", "bonded_on_the_clean_face": "C to 1 Si; C to 1 Ir (×3); O to 1 Si (×2)", "bonds_to_the_slab_Å": {"C1–Si(s)": [1.93], "C4–Ir(s)": [2.42], "O5–Si(s)": [1.73], "C6–Ir(s)": [2.31], "C8–Ir(s)": [2.19], "O13–Si(s)": [1.69]}, "own_bonds_Å": {"C1–C4": 1.51, "C4–O5": 1.38, "C4–C6": 1.42, "C6–C8": 1.5, "C8–C9": 1.52, "C8–O13": 1.46}, "bader_charge_e": -2.14, "bader_charges_e": {"C1": -0.59, "C4": 0.49, "O5": -1.31, "C6": -0.09, "C8": 0.36, "C9": 0.04, "O13": -1.27}, "work_function_eV": {"the_layer_alone": 4.97, "with_it": 4.88}, "to_the_nearest_spectators_Å": ["H11–H(l) 3.32", "H3–O(l) 3.54", "O5–H(l) 3.97"], "structure_Å": "C1 0.00 0.00 1.77; H2 1.01 0.00 2.20; H3 -0.71 -0.49 2.45; C4 -0.44 1.40 1.40; O5 0.52 2.40 1.48; C6 -1.81 1.61 1.12; H7 -2.40 0.70 1.25; C8 -2.71 2.82 1.12; C9 -2.29 3.89 2.11; H10 -3.04 4.70 2.13; H11 -1.30 4.30 1.86; H12 -2.26 3.45 3.12; O13 -4.04 2.35 1.47; Si(s) -0.02 -0.75 -0.01; Ir(s) -0.89 1.35 -0.98; Si(s) 1.19 2.58 -0.10; Ir(s) -2.82 3.39 -0.99; Si(s) -4.80 2.22 -0.03; H(l) -1.05 7.60 2.14; O(l) -2.69 -3.33 1.66; H(l) 3.73 4.62 2.18"}, "run_times": ["a search for a fragment's layers with the learned potential PET-MAD (152 atoms): 7,914 s on 16 vCPUs (AMD EPYC).", "anneals by molecular dynamics, and relaxations with a learned potential, and not DFT (104 atoms): 122 s on one shared H100.", "relaxations with a learned potential, and not DFT, 2 runs (104 to 117 atoms): 1 to 2 s each on one shared H100.", "rev-vdW-DF2 relaxation of a slab in our DFT code, 10 runs (104 to 117 atoms): 117 to 365 s each on 16 vCPUs (AMD EPYC, Intel Xeon).", "rev-vdW-DF2 single point on a slab in our DFT code, with a search for lower electronic states, 4 runs (104 to 117 atoms): 78 to 835 s each on 16 vCPUs (AMD EPYC, Intel Xeon).", "a search for a fragment's poses with the learned potential PET-MAD (109 atoms): 669 s on 16 vCPUs (AMD EPYC).", "a search for a fragment's poses among spectators with the learned potential PET-MAD (117 atoms): 557 s on 16 vCPUs (Intel Xeon).", "r²SCAN+rVV10 single point on a slab in our DFT code, with a search for lower electronic states, 2 runs (104 to 117 atoms): 168 to 193 s each on 16 vCPUs (AMD EPYC).", "optB88-vdW single point on a slab in our DFT code, with a search for lower electronic states, 2 runs (104 to 117 atoms): 52 to 58 s each on 16 vCPUs (AMD EPYC).", "RPBE single point on a slab in our DFT code, with a search for lower electronic states, 2 runs (104 to 117 atoms): 34 to 103 s each on 16 vCPUs (AMD EPYC, Intel Xeon).", "rev-vdW-DF2 force constants of an adsorbate by finite differences in our DFT code, 3 runs (117 atoms): 515 to 1,069 s each on 16 vCPUs (AMD EPYC, Intel Xeon)."]}